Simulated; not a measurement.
{"formula": "Y8Cu3Si3S21", "space_group": "P2_1", "property": "magnetic ground state among collinear orders", "method": {"name": "r²SCAN", "program": "dft", "known_error": "On insulators without a U in our tests, it told rightly whether a magnet has a net moment or is an antiferromagnet in 124 of 135, missed measured ordered moments by 0.4 μB on average, and gave an order to 9 of 22 that really have none. Its competing phases and elements may have used any of our builds. Put on one zero, their energies agreed within 0.13 meV per atom in nine of ten, but about one magnetic run in fifty ended in another state."}, "notes": ["The moments are spins alone, and a site's is that within a sphere whose radius is about 0.4 of its atom's shortest bond.", "A label such as Cu3 counts that element's sites, in the structure's order."], "caution": "Some of these results are doubtful; see the notes after them.", "structure": {"cell": {"a": 9.633, "b": 17.848, "c": 9.871, "beta": 120.3}, "sites": [["Y", "2a", 0.1623, 0, 0.2862], ["Y", "2a", 0.1364, 0.3308, 0.2646], ["Y", "2a", 0.1461, 0.6528, 0.2825], ["Y", "2a", 0.2178, 0.3373, 0.8588], ["Y", "2a", 0.2375, 0.993, 0.8844], ["Y", "2a", 0.2248, 0.6615, 0.871], ["Y", "2a", 0.3632, 0.166, 0.6314], ["Y", "2a", 0.3633, 0.8292, 0.6426], ["Cu", "2a", 0.014, 0.8809, 0.5194], ["Cu", "2a", 0.0287, 0.2384, 0.5058], ["Cu", "2a", 0.0423, 0.5286, 0.5188], ["Si", "2a", 0.3266, 0.8035, 0.1715], ["Si", "2a", 0.3352, 0.4666, 0.1713], ["Si", "2a", 0.3459, 0.1369, 0.172], ["S", "2a", 0.0846, 0.5083, 0.3265], ["S", "2a", 0.1002, 0.186, 0.337], ["S", "2a", 0.1068, 0.8594, 0.3547], ["S", "2a", 0.0982, 0.7501, 0.0345], ["S", "2a", 0.1123, 0.088, 0.0315], ["S", "2a", 0.1009, 0.4209, 0.0248], ["S", "2a", 0.1409, 0.5183, 0.7694], ["S", "2a", 0.1432, 0.1929, 0.7541], ["S", "2a", 0.1654, 0.8477, 0.7729], ["S", "2a", 0.2316, 0.0238, 0.5989], ["S", "2a", 0.2291, 0.3249, 0.5799], ["S", "2a", 0.2138, 0.686, 0.588], ["S", "2a", 0.3401, 0.9206, 0.1752], ["S", "2a", 0.338, 0.2571, 0.1629], ["S", "2a", 0.3387, 0.5863, 0.171], ["S", "2a", 0.4148, 0.7527, 0.3984], ["S", "2a", 0.4352, 0.093, 0.4009], ["S", "2a", 0.4256, 0.4192, 0.3959], ["S", "2a", 0.4742, 0.0952, 0.0671], ["S", "2a", 0.4735, 0.7539, 0.0898], ["S", "2a", 0.476, 0.4213, 0.0799]], "relaxed_in": "r²SCAN", "starting_structure": "a calculated one from the Materials Project"}, "values": {"magnetic_order": "antiferromagnetic", "kind_of_order_is_decided_in_this_method": true, "net_moment_μB_per_formula_unit": 0.0, "site_moments_μB": {"Cu3": [0.35, -0.35], "S1": [0.07, -0.07], "S7": [0.07, -0.07], "S10": [0.14, -0.14]}, "list_of_orders": [{"order": "the ground state's order (spins opposed in none of the Cu3–Cu3 pairs at 8.95 Å, all at 9.63 Å and all at 9.71 Å)", "energy_meV_per_magnetic_atom": -2.8}, {"order": "spins opposed in all of the Cu3–Cu3 pairs at 8.95 Å, all at 9.63 Å and all at 9.71 Å", "energy_meV_per_magnetic_atom": -2.6}, {"order": "spins opposed in none of the Cu3–Cu3 pairs at 8.95 Å, all at 9.63 Å and none at 9.71 Å", "energy_meV_per_magnetic_atom": -2.5}, {"order": "spins opposed in all of the Cu3–Cu3 pairs at 8.95 Å, all at 9.63 Å and none at 9.71 Å", "energy_meV_per_magnetic_atom": -2.4}, {"order": "parallel spins", "energy_meV_per_magnetic_atom": 0}]}, "ground_state": {"method": "r²SCAN", "program": "dft", "energy_above_hull_meV_per_atom": 64}, "notes_on_the_results": {"notes": ["By their coarse meshes of k-points, the list's energies can be several meV off.", "The crystal's relaxation moved far from the starting structure.", "Spins are parallel out to 8.95 Å, and opposed in all of the Cu3–Cu3 pairs at 9.63 Å and in all at 9.71 Å. The spins form alternating (1 0 −2) layers, 4.9 Å apart. With its spins parallel, the net moment is 1.00 μB per formula unit, which counts the spin outside the spheres too.", "This is the lowest state found from 13 collinear starts. The list's distances and energies, per magnetic atom, are from rougher runs with fewer k-points, on the structure relaxed from parallel spins. With the full k-points, and relaxed only where that promised a gain, this state lies 2.1 meV per magnetic atom below parallel spins. Relaxing this order promised next to no gain, so its structure is the one to which the parallel start relaxed. The list leaves out further states, from −2.2 up. The atoms that count as magnetic here are 1/3 of the Cu.", "Calculated moments can open a gap as narrow as this crystal's in one that is really a metal, as r²SCAN's do in TaSe₂, though a real gap may also be wider."]}}